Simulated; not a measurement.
{"series": "Binding of C₂O₄²⁻, to give Cu(I) with n × oxalate, at a net charge of +1 − 2n", "what_changes": "the number of ligands, n", "about": "These values are gathered from the members' own records, and the series may have further members that aren't given here. A pair of members is compared in the methods that have both. The methods disagree on it if two put it in opposite orders, each by more than any stated margin, and it's otherwise too close to tell if one is within that margin. Signs are counted likewise. A percentage is null where the mean size is within the margin. Agreement between methods doesn't show that they're right.", "quantities": [{"quantity": "log₁₀ K of binding, with 12 outer waters", "methods_and_checks": ["Single points in def2-TZVPD and SMD water, with any CCSD(T) in a local approximation (DLPNO) and near its basis limit, on B3LYP-D4's structures and vibrations of the lowest forms that a learned potential proposed, at 25 °C. Any CCSD(T) has ωB97M-V's outer waters. All methods share their arrangements, which scatter by about 6 kJ/mol a solute, so small differences between members may be chance. Against 553 binding constants that were measured, or follow from measured constants, ωB97M-V's values with 12 outer waters were 2.5 powers of ten off on average (50% of their mean size), with a mean error of +1.8. The other methods' average misses were: PBE0-D3(BJ) 3.3, r²SCAN-D4 2.9, CCSD(T) 2.5 (on 131). Between like-charged cases that differ only in the ion or the ligand, the 2741 changes were off by 67% of their measured mean size, and 92% of the 1754 of a power of ten or more had the right sign. Within one oxidation state, the 2708 changes were off by 67% of their measured mean size, and 92% of the 1736 of a power of ten or more had the right sign. The check of ωB97M-V, whose marks were 2 powers of ten, 50% and 85%, was missed."], "members": [{"member": "n = 1", "note": "[Cu(H₂O)₄]⁺ + C₂O₄²⁻ ⇌ [Cu(C₂O₄)(H₂O)]⁻ + 3 H₂O.", "ωB97M-V": 2.7, "PBE0-D3(BJ)": 3.9, "r²SCAN-D4": 3.8, "CCSD(T)": 5.7}, {"member": "n = 2", "note": "[Cu(C₂O₄)(H₂O)]⁻ + C₂O₄²⁻ ⇌ [Cu(C₂O₄)₂]³⁻ + H₂O.", "ωB97M-V": 0.2, "PBE0-D3(BJ)": -0.2, "r²SCAN-D4": 0.0}], "agreement": {"margin": 0.5, "all methods": {"on_each_member's_sign": {"agree": 1, "disagree": 0, "too_close_to_tell": 1}, "on_each_pair's_order": {"agree": 1, "disagree": 0}}, "PBE0-D3(BJ) against ωB97M-V": {"on_each_member's_sign": {"agree": 1, "disagree": 0, "too_close_to_tell": 1}, "on_each_pair's_order": {"agree": 1, "disagree": 0}, "mean_difference": 0.4, "mean_absolute_difference_as_percent_of_the_mean_size": 55.2, "mean_absolute_difference_in_changes_between_members_as_percent_of_their_mean_size": 64.0}, "r²SCAN-D4 against ωB97M-V": {"on_each_member's_sign": {"agree": 1, "disagree": 0, "too_close_to_tell": 1}, "on_each_pair's_order": {"agree": 1, "disagree": 0}, "mean_difference": 0.45, "mean_absolute_difference_as_percent_of_the_mean_size": 44.8, "mean_absolute_difference_in_changes_between_members_as_percent_of_their_mean_size": 52.0}}}, {"quantity": "log₁₀ K of binding, with no outer waters", "methods_and_checks": ["Single points in def2-TZVPD and SMD water, with any CCSD(T) in a local approximation (DLPNO) and near its basis limit, on B3LYP-D4's structures and vibrations of the lowest forms that a learned potential proposed, at 25 °C. Each species' form was chosen by ωB97M-V, allowing for outer waters, and so needn't be its lowest without them, or in another method. Against 553 binding constants that were measured, or follow from measured constants, ωB97M-V's values with no outer waters were 9.3 powers of ten off on average (185% of their mean size), with a mean error of +9.3. The other methods' average misses were: PBE0-D3(BJ) 10.0, r²SCAN-D4 10.1, LC-ωPBE-D3(BJ) 10.4, CCSD(T) 9.1 (on 188). Between like-charged cases that differ only in the ion or the ligand, the 2741 changes were off by 121% of their measured mean size, and 93% of the 1754 of a power of ten or more had the right sign. Within one oxidation state, the 2708 changes were off by 120% of their measured mean size, and 93% of the 1736 of a power of ten or more had the right sign. The check of ωB97M-V, whose marks were 2 powers of ten, 50% and 85%, was missed."], "members": [{"member": "n = 1", "note": "[Cu(H₂O)₄]⁺ + C₂O₄²⁻ ⇌ [Cu(C₂O₄)(H₂O)]⁻ + 3 H₂O.", "ωB97M-V": 10.6, "PBE0-D3(BJ)": 10.5, "r²SCAN-D4": 11.5, "LC-ωPBE-D3(BJ)": 11.7, "CCSD(T)": 13.5}, {"member": "n = 2", "note": "[Cu(C₂O₄)(H₂O)]⁻ + C₂O₄²⁻ ⇌ [Cu(C₂O₄)₂]³⁻ + H₂O.", "ωB97M-V": 2.5, "PBE0-D3(BJ)": 2.8, "r²SCAN-D4": 4.1, "LC-ωPBE-D3(BJ)": 2.6}], "agreement": {"margin": 0.5, "all methods": {"on_each_member's_sign": {"agree": 2, "disagree": 0}, "on_each_pair's_order": {"agree": 1, "disagree": 0}}, "PBE0-D3(BJ) against ωB97M-V": {"on_each_member's_sign": {"agree": 2, "disagree": 0}, "on_each_pair's_order": {"agree": 1, "disagree": 0}, "mean_difference": 0.1, "mean_absolute_difference_as_percent_of_the_mean_size": 3.1, "mean_absolute_difference_in_changes_between_members_as_percent_of_their_mean_size": 4.9}, "r²SCAN-D4 against ωB97M-V": {"on_each_member's_sign": {"agree": 2, "disagree": 0}, "on_each_pair's_order": {"agree": 1, "disagree": 0}, "mean_difference": 1.25, "mean_absolute_difference_as_percent_of_the_mean_size": 19.1, "mean_absolute_difference_in_changes_between_members_as_percent_of_their_mean_size": 8.6}, "LC-ωPBE-D3(BJ) against ωB97M-V": {"on_each_member's_sign": {"agree": 2, "disagree": 0}, "on_each_pair's_order": {"agree": 1, "disagree": 0}, "mean_difference": 0.6, "mean_absolute_difference_as_percent_of_the_mean_size": 9.2, "mean_absolute_difference_in_changes_between_members_as_percent_of_their_mean_size": 12.3}}}, {"quantity": "the product's shortest bond from the centre to that ligand, in Å", "methods_and_checks": ["B3LYP-D4 in C-PCM water, with no outer waters. Each species' form was chosen by ωB97M-V, allowing for outer waters, and so needn't be its lowest without them, or in another method."], "members": [{"member": "n = 1", "note": "In [Cu(C₂O₄)(H₂O)]⁻.", "B3LYP-D4": 1.97}, {"member": "n = 2", "note": "In [Cu(C₂O₄)₂]³⁻.", "B3LYP-D4": 1.914}]}]}